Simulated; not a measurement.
{"formula": "KLiZnO2", "space_group": "C2/m", "property": "large polarons", "method": {"name": "r²SCAN, by Fröhlich's model and Feynman's solution of it, from the band masses, the Born charges and the vibrations at Γ", "program": "dft", "known_error": "In our tests on six simple semiconductors and halides, the electrons' coupling lay within 20% of the value that follows from measurements in five (listed by Devreese, arXiv:cond-mat/0004497) and was half of it in CuCl (whose measured phonon we took from memory), and holes, edges of d or f bands and compounds of Pb, Bi or Po weren't tested."}, "notes": ["Masses are in electron masses, at the polar phonons' energy from each band edge, and α is the Fröhlich coupling. The model leaves out short-range forces, which can trap a carrier whatever its α.", "The remaining notes are on the crystal's structure and ground state.", "The gap in r²SCAN is typically 20 to 30% too narrow, by our tests."], "values": {"electron_frohlich_coupling": 2.21, "electron_polaron_binding_meV": 118, "electron_polaron_mass_m_e": 0.63, "hole_frohlich_coupling": 5.25, "hole_polaron_binding_meV": 295, "hole_polaron_mass_m_e": null, "mean_longitudinal_polar_phonon_meV": 52}, "structure": {"cell": {"a": 10.758, "b": 3.331, "c": 8.196, "beta": 120.06}, "sites": [["K", "4i", 0.163, 0, 0.1305], ["Li", "4i", 0.3411, 0, 0.555], ["Zn", "4i", 0.0441, 0, 0.6827], ["O", "4i", 0.1617, 0, 0.5616], ["O", "4i", 0.4626, 0, 0.1946]], "relaxed_in": "r²SCAN", "starting_structure": "a calculated one from the Materials Project"}, "ground_state": {"method": "r²SCAN", "program": "dft", "energy_above_hull_meV_per_atom": 0, "magnetic_order": "none"}, "notes_on_the_results": {"notes": ["ε∞ is 3.19 and ε₀ is 9.48, and 1/ε∞ − 1/ε₀, as a mean over directions, is 0.207. The longitudinal polar modes that screen most lie between 21 and 79 meV. One mean stands for them only roughly.", "Electrons, at Γ: the conductivity mass is 0.41, and α uses ⟨√m⟩² = 0.40. Summed over the polar modes, α is 2.21, and with a mean phonon of 52 meV the length √(ħ/2mω) is 13.5 Å. The polaron is bound by 118 meV, and its mass is 0.63.", "Holes, at Γ: the conductivity mass is 2.2, and α uses ⟨√m⟩² = 2.3, over 2 bands. Summed over the polar modes, α is 5.25, and with a mean phonon of 52 meV the length √(ħ/2mω) is 5.7 Å. The polaron is bound by 295 meV, and its mass is 12. With the band's anisotropy, the coupling adds to the polaron's mass, to first order, as α = 6.14 would in a round band. The bands' mixing, which is left out, would make the polaron heavier. By direction and band, the masses run from about 0.49 to 7.7 or more, so one mass stands for them only roughly. The polaron's mass counts as no value, since at so strong a coupling it rises steeply with any error in α, and the carrier may trap itself.", "Each band within 0.12 eV of an edge is calculated out to 0.4 Å⁻¹ from it, and interpolated smoothly between the calculated directions. The conductivity mass is from the carriers' mean squared speed in those bands, by Boltzmann's weights. Their kT is set to two fifths of the phonons' energy, so that a parabolic band's current would be carried at that energy.", "For the coupling and the range of masses, a band is taken as a parabola in each direction, which understates α and the polaron's mass where it flattens further out. Where it doesn't reach the phonons' energy, the parabola is fitted where it comes nearest to that, and is rough. In the coupling, a split-off band counts by its Boltzmann factor at 300 K, or is left out if it's over 0.04 eV away and flat in some direction. A polaron's mass is the conductivity mass times the factor that Feynman's whole solution gives for the ellipsoid that best fits its band."]}, "run_times": {"this_property": ["r²SCAN DFPT Γ-point phonons, permittivity and Born charges with their ground state (10 atoms, 108 k-points, further k-points of its own for the field's response): 21 s on 16 vCPUs (AMD EPYC).", "r²SCAN single point with band energies (10 atoms, 81 k-points, bands at 105 k-points): 11 s on 4 vCPUs (AMD EPYC).", "Together these used 6.3 vCPU-minutes."]}}